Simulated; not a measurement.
{"formula": "La6Au5Ga", "space_group": "Immm", "property": "plasma frequency and Fermi velocity", "method": {"name": "r²SCAN", "program": "The DFT code and BoltzTraP2 26.3.1", "known_error": "In our tests on 28 metals, its plasma frequencies missed the measured ones by 13% in the median and were mostly too high, most of all in the magnets Fe and FeSn, at 1.7 and 2.6 times the measured."}, "notes": ["BoltzTraP2 interpolated the bands from 2002 irreducible k-points. The sums over the Fermi surface are at 300 K, without spin–orbit coupling. The plasma frequency is Drude's, unscreened. All electrons are taken to have one mean free path λ, which isn't calculated. Correlations that make electrons heavier are left out."], "caution": "Some of these results are doubtful; see the notes after them.", "values": {"plasma_frequency_eV": 3.6, "rms_fermi_velocity_1e5_m_per_s": 4.28, "resistivity_times_mean_free_path_1e-16_ohm_m2": 17.7, "lowest_plasma_frequency_eV": 3.44, "highest_plasma_frequency_eV": 3.87, "resistivity_times_mean_free_path_along_best_axis_1e-16_ohm_m2": 15.4, "resistivity_times_mean_free_path_along_worst_axis_1e-16_ohm_m2": 19.7}, "structure": {"cell": {"a": 5.317, "b": 7.561, "c": 16.051}, "sites": [["La", "4g", 0, 0.2453, 0], ["La", "8l", 0, 0.2502, 0.3318], ["Au", "2b", 0, 0.5, 0.5], ["Au", "4i", 0, 0, 0.1672], ["Au", "4j", 0.5, 0, 0.3433], ["Ga", "2c", 0.5, 0.5, 0]], "relaxed_in": "r²SCAN", "starting_structure": "a calculated one from the Alexandria database"}, "ground_state": {"method": "r²SCAN", "program": "dft", "energy_above_hull_meV_per_atom": 67, "magnetic_order": "none"}, "notes_on_the_results": {"notes": ["The plasma frequency is 3.87 eV along a, 3.48 along b and 3.44 along c, with a root mean square of 3.60.", "The resistivity times λ is 15.4 × 10⁻¹⁶ Ω m² along a, 18.8 along b and 19.7 along c, with a harmonic mean of 17.7.", "These figures aren't quite converged: between the two densest k-meshes that were used, the lowest, the middle and the highest plasma frequency differ by 0.11, 0.16 and 0.11 eV, and their root mean square by 4%."]}, "run_times": {"this_property": ["r²SCAN single point with band energies, 11 runs (12 atoms, 144 k-points): from 14 s (bands at 48 k-points) to 2.1 min (bands at 766 k-points) on 16 vCPUs, summing to 12 min.", "BoltzTraP2, band interpolation and Boltzmann transport, 5 runs (12 atoms, 9 bands): from 3 s (48 irreducible k-points) to 22 s (2,002 irreducible k-points) on 4 vCPUs (AMD EPYC), summing to 40 s.", "Together these used 3.3 vCPU-hours."]}}